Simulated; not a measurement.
{"formula": "Rb2SrUS4", "space_group": "P2/m", "property": "refractive index and optical absorption", "method": {"name": "r²SCAN+rVV10 by independent particles, moved to HSE06's gap, without excitons, local fields, phonons or spin–orbit coupling", "program": "dft", "known_error": "We have no test on magnets, and in our tests on 54 other crystals with direct gaps over 1.2 eV, it missed the refractive index measured below the gap by 3% on average."}, "notes": ["Spin–orbit coupling, which is left out, splits a partly filled f shell, and may change the gap and this spectrum markedly.", "The onsets share the error of HSE06's gap. We have no test on such magnets, and in our tests on four magnetic dioxides of actinides HSE06 missed the measured gap by 0.3 eV on average.", "Coordinates of k are in the reciprocal axes of the conventional cell.", "The remaining notes are on the crystal's structure and ground state.", "A partly filled 5f shell has several states in r²SCAN, and a calculation can end in one that is up to 0.1 eV per atom above the lowest, with another gap and another ranking of the magnetic orders.", "The ground state's moments on uranium are the spins alone, without the orbital moments that spin–orbit coupling brings. The real moments on uranium, and their order, may be quite different, or they may vanish.", "r²SCAN puts the filled 5f levels of uranium too high and the empty ones too low, so the real gap may be much wider than r²SCAN's.", "r²SCAN+rVV10 can choose the wrong magnetic order, or give one to a crystal that really has none."], "caution": "Some of these results are doubtful; see the notes after them.", "structure": {"cell": {"a": 7.315, "b": 4.223, "c": 7.949, "beta": 107.68}, "sites": [["Rb", "1a", 0, 0, 0], ["Rb", "1e", 0.5, 0.5, 0], ["Sr", "1f", 0, 0.5, 0.5], ["U", "1g", 0.5, 0, 0.5], ["S", "2m", 0.262, 0, 0.6983], ["S", "2n", 0.2873, 0.5, 0.3044]], "relaxed_in": "r²SCAN+rVV10", "starting_structure": "a calculated one from the Alexandria database"}, "values": {"refractive_index_at_long_wavelengths": 2.03, "electronic_permittivity": 4.11, "refractive_index_at_589_nm": 2.1, "refractive_index_at_589_nm_by_polarisation": {"at 42° from c": 2.0, "at 25° from a": 2.12, "along b": 2.19}, "birefringence_at_long_wavelengths": 0.13, "birefringence_at_589_nm": 0.186, "abbe_number": null, "onset_of_direct_absorption_at_1_per_μm_eV": 2.89, "onset_above_band_gap_eV": 0.32, "onset_of_direct_absorption_at_10_per_μm_eV": 3.37, "direct_absorption_at_589_nm_per_μm": 0, "efficiency_of_an_ideal_solar_cell_0.5_μm_thick_by_direct_absorption_percent": 5.0}, "ground_state": {"method": "r²SCAN+rVV10", "program": "dft", "energy_above_hull_meV_per_atom": 0, "magnetic_order": "ferromagnetic", "kind_of_order_is_decided_in_this_method": false}, "notes_on_the_results": {"notes": ["Every transition is moved up by 1.86 eV, which makes the least direct gap 2.70 eV, as in HSE06. The band gap in HSE06 is 2.57 eV, and without phonons nothing is absorbed between the two.", "The transition across r²SCAN+rVV10's least direct gap, at a point near k = (0.39, 0, −0.33), is forbidden or nearly so: its Kane energy 2|p|²/m is under 0.01 eV. No transition at that point up to 3.0 eV higher has a mean Kane energy of 1 eV.", "Some polarisation reaches 1 per μm at 2.86 eV, and at 3.10 eV all of them do, a spread of 0.24 eV. The first polarisation lies along b and the last at 34° from c, 90° apart.", "Up to 10 eV, the mean ε₂, smoothed by 0.1 eV, has peaks of 1.5 at 3.5 eV and 4.4 at 7.1 eV.", "The mean index rises by 0.0737 from 656 to 486 nm, for an Abbe number of 15.0, which doesn't count, since the crystal absorbs at or near those wavelengths.", "Sunlight (AM1.5G) offers 5.4 mA/cm² above the band gap of 2.57 eV, of which a film 500 nm thick on a mirror, with no reflection at its front, absorbs 2.4 by direct transitions. With only the radiative loss of a perfect absorber with that gap, a film's efficiency would be 5.0%. That is as uncertain as the absorption near the edge.", "The shift exceeds the gap that it corrects, so the strength of the absorption near the edge is uncertain. Where that absorption is strong, the index is uncertain too, even at long wavelengths. In a magnet one shift for all transitions is crude, and those within an ion's own shell, which colour many such crystals, are missing. With uranium, spin–orbit coupling could lower the edge by anything from almost nothing to about 1.2 eV, and no value from this spectrum is corrected for that. If p, d or f levels of uranium form a band edge, spin–orbit coupling mixes them, which can brighten a weak or forbidden transition, though not one that parity forbids, and can shrink the spread between polarisations. r²SCAN+rVV10 misplaces the f levels of uranium, so the transitions from or to them are unreliable.", "The remaining notes are on the crystal's structure and ground state.", "The magnetic order is undecided, since the lowest states are too close to rank with confidence."]}, "run_times": {"this_property": ["HSE06 single point with band energies, 2 runs (8 atoms, 45 k-points, bands at 10 k-points, spin-polarised): 5.0 to 6.4 min each on 16 vCPUs (Intel Xeon).", "PBEsol+U single point, 3 runs (8 atoms, 12 k-points, spin-polarised): 11 to 30 s each on 4 vCPUs (Intel Xeon), summing to 61 s.", "PBEsol+U search for the lowest filling of the orbitals (8 atoms, 12 k-points, spin-polarised, light settings): 2.7 min on 4 vCPUs (Intel Xeon).", "r²SCAN+rVV10 single point with independent-particle optics, 2 runs (8 atoms, 160 k-points, spin-polarised): 2.5 min (59 empty bands, k·p interpolation between the k-points) and 3.4 min (1 k-point for the optics, 31 empty bands) on 16 vCPUs.", "Together these used 4.8 vCPU-hours."]}}